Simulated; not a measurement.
{"formula": "Ba2MnZn2As2O2", "space_group": "I4/mmm", "property": "surface energy and work function", "of": {"face": "(1 0 3)", "termination": "half a plane of MnO, with Ba at 0.80 Å beneath it as cut"}, "method": {"name": "r²SCAN on a slab", "program": "dft", "known_error": "In our r²SCAN tests on four faces of Fe and Ni, work functions were 0.25 to 1.0 eV too low, and Fe's mean surface energy matched measurement; other magnets' are untested."}, "notes": ["Those differ slightly, which adds to the error of any difference between the runs, and can by itself fail a check.", "The slab was started in the crystal's magnetic order, and no other was tried at the face.", "The surface stress is rough: in our test on one face of a metal, it went from 0.8 to 1.9 N/m with the mesh and the thickness.", "The moments are sizes, for each element's outermost atoms, however deep those lie. Each is within a sphere whose radius is about 0.4 of its atom's shortest bond, so a change in that bond at the face changes the value by that alone.", "The cut leaves half of one plane on each side, and a face that ends in a whole plane can have very different values.", "The slab is bare and stoichiometric. A learned potential (PET-OMat) chose its cut and starting positions, from which r²SCAN relaxed it. A reconstruction may have been missed, and no other thickness was tried.", "The remaining notes are on the crystal's structure and ground state.", "r²SCAN can give a metal moments that are too large, or that the real one lacks, and can choose the wrong order."], "caution": "The crystal's structure or ground state is in some doubt; see the notes after the results.", "structure": {"cell": {"a": 4.223, "c": 19.507}, "sites": [["Ba", "4e", 0, 0, 0.4089], ["Mn", "2a", 0, 0, 0], ["Zn", "4d", 0, 0.5, 0.25], ["As", "4e", 0, 0, 0.1751], ["O", "4c", 0, 0.5, 0]], "relaxed_in": "r²SCAN", "starting_structure": "a calculated one from the Materials Project", "slab": {"atoms": 54, "thickness_A": 10.6, "surface_cell": {"a": 4.22, "b": 23.26, "gamma": 90.0}}}, "values": {"surface_energy_J_per_m2": 0.69, "work_function_eV": 2.0, "tensile_surface_stress_averaged_over_directions_N_per_m": 1.0, "outer_atoms_move_out_from_slab_middle_A": {"Mn": -0.34, "O": -0.22}, "moment_within_spheres_of_topmost_atoms_μB": {"Mn": 4.0}, "their_moment_within_spheres_in_the_crystal_μB": {"Mn": 3.99}}, "ground_state": {"method": "r²SCAN", "program": "dft", "energy_above_hull_meV_per_atom": 6, "magnetic_order": "antiferromagnetic", "kind_of_order_is_decided_in_this_method": false}, "notes_on_the_results": {"notes": ["The cut breaks 8.1 Ba–As (3.41 Å), 4.1 Ba–O (2.76 Å), 4.1 Zn–As (2.57 Å), 4.1 Zn–Zn (2.99 Å) and 2.0 Mn–O (2.11 Å) bonds per nm², besides 2.0 Mn–As (3.41 Å) contacts, for the two new faces together.", "Another cut of this face gives 0.7 J/m², as the mean of its two sides.", "The remaining notes are on the crystal's structure and ground state.", "The magnetic order is undecided, since the lowest states are too close to rank with confidence."]}, "run_times": {"this_property": ["The learned potential PET-OMat, first guess at the structure, which DFT may not use (18 atoms): 9 s on 4 vCPUs (AMD EPYC).", "The learned potential PET-OMat, screening and relaxations of candidate slabs, 4 runs: from 31 s (at most 96 atoms, 1 face) to 4.6 min (at most 96 atoms, 12 faces) on 16 vCPUs, summing to 7.1 min.", "r²SCAN relaxation in a fixed cell, 4 runs (54 atoms, 18 k-points, spin-polarised, cell with vacuum): from 3.3 min to 7.2 min (both of those: 5 steps) on 16 vCPUs (AMD EPYC), summing to 21 min.", "r²SCAN single point, 7 runs (spin-polarised): from 53 s (18 atoms, 624 k-points) to 6.2 min (54 atoms, 39 k-points, cell with vacuum) on 16 vCPUs (AMD EPYC), summing to 24 min.", "r²SCAN relaxation in a fixed cell (36 atoms, 49 k-points, spin-polarised, cell with vacuum, 5 steps): 11 min on 16 vCPUs (AMD EPYC).", "r²SCAN single point (36 atoms, 100 k-points, spin-polarised, cell with vacuum): 10 min on 16 vCPUs (AMD EPYC).", "Together these used 20 vCPU-hours.", "These runs were for 5 cuts of its faces together."]}}